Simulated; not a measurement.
{"formula": "MoCo3", "space_group": "P6_3/mmc", "property": "core-level shift in X-ray photoemission", "of": {"line": "Co 2p", "reference": "CoTe₂, in space group 164"}, "method": {"name": "r²SCAN without spin–orbit coupling, with a core electron lifted to the Fermi level on one atom in a supercell of 64 atoms, and the valence electrons relaxed (ΔSCF). Our own script subtracts the reference crystal's result", "program": "VASP 6.6.1", "known_error": "Our only tests on magnets were ten lines of Fe, Co, Ni, NiO, Co₃Sn₂S₂, CuBi₂O₄ and VN (to which r²SCAN gives moments), of which divalent Cu's lay 1.5 eV below the measured one, and the others from 0.7 below to 0.4 above, while in ionic oxides without moments most lines were about 1 eV too high."}, "notes": ["A positive shift is a higher binding energy than the reference's. The initial-state part is from the level's depth in the ground state, and the screening part is positive where the hole is screened less well than in the reference. Satellites, vibrations and surfaces are left out.", "The level's depth is from the crystal's own cell, and the screening part from two runs of the supercell with the same settings, with the hole and without. There the hole's atom is a species of its own, and the others may have softer PAW files.", "The reference was calculated at its structure as relaxed in r²SCAN+rVV10.", "The remaining notes are on the crystal's structure and ground state.", "r²SCAN puts the magnetic metals Cr, Fe and Co too low in energy beside many of their compounds, so one that has been made can seem unstable, most of all where that element is among its competing phases.", "A non-collinear magnetic order, of which none was calculated, may be lower.", "r²SCAN can give a metal moments that are too large, or that the real one lacks, and can choose the wrong order."], "caution": "Some of these results are doubtful; see the notes after them.", "values": {"binding_energy_from_the_fermi_level_eV": 778.31, "binding_energy_shift_eV": 0.25, "initial_state_part_eV": 0.63, "screening_part_eV": -0.38, "counted_from": "the Fermi level", "reference_counted_from": "the Fermi level"}, "structure": {"cell": {"a": 5.076, "c": 4.132}, "sites": [["Mo", "2c", "1/3", "2/3", 0.25], ["Co", "6h", 0.8374, 0.6748, 0.25]], "relaxed_in": "r²SCAN", "starting_structure": "a measured one from the Crystallography Open Database"}, "ground_state": {"method": "r²SCAN", "program": "our DFT code", "energy_above_hull_meV_per_atom": 102, "magnetic_order": "antiferromagnetic"}, "notes_on_the_results": {"notes": ["The spins were started in the crystal's antiferromagnetic order. The reference, CoTe₂, is calculated with no moments allowed, so any shift includes what the moments themselves do. The calculated moment on Co, if it is real, would split the line into a multiplet. That is left out, since the level is averaged over both spins, so a spectrum's tallest peak may lie elsewhere. The hole changes its atom's valence moment from 1.3 to 0.3 μB. A real line then has satellites, and this is the energy of its best screened part.", "The remaining notes are on the crystal's structure and ground state.", "In its magnetic order, a distortion strains the crystal by up to 0.9% and shifts atoms by up to 0.01 Å, which is averaged out in the structure that is given."]}, "run_times": {"this_property": ["VASP, r²SCAN ground state with its core levels, 2 runs: 1.9 min (3 atoms, 3,600 k-points) and 19 min (16 atoms, 448 k-points, spin-polarised) on 16 vCPUs (AMD EPYC).", "VASP, r²SCAN ΔSCF core-level binding energy from a ground state and a core-hole run, 2 runs: 18 min (54 atoms, 25 k-points) and 71 min (64 atoms, 32 k-points, spin-polarised) on 16 vCPUs (AMD EPYC).", "Together these used 29 vCPU-hours.", "Its runs, timed or not, include those on its reference."]}}